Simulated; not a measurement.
{"formula": "S", "space_group": "P3_221", "property": "band gap under pressure", "method": {"name": "r²SCAN+rVV10, from cells of slightly less and more volume with the shape and atoms relaxed, at 0 K", "program": "dft", "known_error": "In our tests of r²SCAN on nine mostly stiff crystals without moments, the gap's dE/d ln V was on average 1.0 eV from the measured one and its dE/dP 7 meV per GPa, though a soft crystal's error per GPa can be many times that."}, "notes": ["Its molecules, chains or layers are only weakly bound to one another, so the modulus, and any slope per GPa, is rough.", "The remaining notes are on the crystal's structure and ground state.", "Another structure of this formula, a measured one (COD 9011362) in space group Fddd, made of separate S₈ molecules, lies 22 meV per atom below the crystal.", "The gap in r²SCAN+rVV10 is typically 20 to 30% too narrow, by our tests."], "values": {"gap_slope_with_pressure_meV_per_GPa": -154, "gap_slope_with_log_volume_eV": 1.99, "least_direct_gap_slope_with_log_volume_eV": 2.05, "hydrostatic_bulk_modulus_GPa": 12.9}, "measured": ["Measured on S (amorphous, glassy): bulk modulus 7.9 GPa (273 K).", "Measured on S (orthorhombic, Fddd): bulk modulus 7.61 GPa.", "Measured on S (orthorhombic, Fddd): bulk modulus 7.7 GPa.", "Measured on S (orthorhombic, Fddd): pressure slope of the gap -74 meV/GPa (298 K, indirect gap, up to 25 GPa, optical absorption)."], "structure": {"cell": {"a": 7.526, "c": 4.368}, "sites": [["S", "3a", 0.1132, 0, "2/3"], ["S", "6c", 0.234, 0.6888, 0.0953]], "relaxed_in": "r²SCAN+rVV10", "starting_structure": "a calculated one from the Materials Project"}, "ground_state": {"method": "r²SCAN+rVV10", "program": "dft", "energy_above_hull_meV_per_atom": 22, "band_gap_eV": 2.13, "magnetic_order": "none"}, "notes_on_the_results": {"notes": ["With 2% less and more volume (steps of 0.02 in ln V), and the shape and atoms relaxed, the pressure changes by +0.28 and −0.24 GPa, which is a bulk modulus of 12.9 GPa. Each 1% of volume changes a by 0.48% and c by 0.05%.", "The r²SCAN+rVV10 gap changes by −42 meV when squeezed and by +37 meV when stretched, so dE/d ln V is 1.99 eV and dE/dP is −154.0 meV per GPa.", "The least direct gap changes by −42 meV when squeezed and by +40 meV when stretched, so its dE/d ln V is 2.05 eV and its dE/dP is −158.6 meV per GPa."]}, "run_times": {"this_property": ["r²SCAN+rVV10 relaxation in a fixed cell, 5 runs (9 atoms, 243 k-points): from 5 s (1 step) to 9 s (4 steps) on 16 vCPUs (AMD EPYC), summing to 37 s.", "r²SCAN+rVV10 single point with band energies, 3 runs (9 atoms, 45 k-points, bands at 41 k-points): 10 to 13 s each on 4 vCPUs (AMD EPYC), summing to 36 s.", "Together these used 12 vCPU-minutes."]}}